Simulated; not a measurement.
{"formula": "Ca2CuAg", "space_group": "Amm2", "property": "plasma frequency and Fermi velocity", "method": {"name": "r²SCAN", "program": "The DFT code and BoltzTraP2 26.3.1", "known_error": "In our tests on 28 metals, its plasma frequencies missed the measured ones by 13% in the median and were mostly too high, most of all in the magnets Fe and FeSn, at 1.7 and 2.6 times the measured."}, "notes": ["BoltzTraP2 interpolated the bands from 342 irreducible k-points. The sums over the Fermi surface are at 300 K, without spin–orbit coupling. The plasma frequency is Drude's, unscreened. All electrons are taken to have one mean free path λ, which isn't calculated. Correlations that make electrons heavier are left out."], "structure": {"cell": {"a": 4.427, "b": 4.153, "c": 10.998}, "sites": [["Ca", "2a", 0, 0, 0], ["Ca", "2b", 0.5, 0, 0.2842], ["Cu", "2a", 0, 0, 0.7085], ["Ag", "2b", 0.5, 0, 0.5769]], "relaxed_in": "r²SCAN", "starting_structure": "a calculated one from the Materials Project"}, "values": {"plasma_frequency_eV": 4.95, "rms_fermi_velocity_1e5_m_per_s": 6.45, "resistivity_times_mean_free_path_1e-16_ohm_m2": 14.1, "lowest_plasma_frequency_eV": 4.24, "highest_plasma_frequency_eV": 5.97, "resistivity_times_mean_free_path_along_best_axis_1e-16_ohm_m2": 10.3, "resistivity_times_mean_free_path_along_worst_axis_1e-16_ohm_m2": 18.1}, "ground_state": {"method": "r²SCAN", "program": "dft", "energy_above_hull_meV_per_atom": 20, "magnetic_order": "none"}, "notes_on_the_results": {"notes": ["The plasma frequency is 5.97 eV along a, 4.46 along b and 4.24 along c, with a root mean square of 4.95. On their own k-mesh, these sums have 0.57 states per eV and atom at the Fermi level.", "The resistivity times λ is 10.3 × 10⁻¹⁶ Ω m² along a, 16.5 along b and 18.1 along c, with a harmonic mean of 14.1."]}, "run_times": {"this_property": ["r²SCAN single point with band energies, 3 runs (4 atoms, 480 k-points): from 16 s (bands at 136 k-points) to 28 s (bands at 320 k-points) on 4 vCPUs (AMD EPYC), summing to 67 s.", "BoltzTraP2, band interpolation and Boltzmann transport, 2 runs (4 atoms, 4 bands): 8 s (136 irreducible k-points) and 9 s (342 irreducible k-points) on 4 vCPUs (AMD EPYC).", "Together these used 5.6 vCPU-minutes."]}}